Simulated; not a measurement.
{"material": "amorphous Sc₀.₅Si₀.₅O₁.₅N₀.₁₇ on GaN", "family": "amorphous insulators on GaN and silicon carbide", "design": {"channel": "GaN", "host": "Sc", "guest": "Si", "share": 0.5, "nitrogen": 0.1}, "what": "one periodic stack of amorphous Sc₀.₅Si₀.₅O₁.₅N₀.₁₇ and GaN(0001), with two interfaces", "formula": "Ga120Sc22H18N128O74Si22", "method": "Quenched from the melt with the learned potential PET-MAD, and partly relaxed in r²SCAN with the channel's inner planes held. The barriers use this stack's line-up, HSE06 edges for the channel, and dielectric-dependent PBE0 edges for the vibrating glass. The channel is two mirrored halves, whose backs are capped with hydrogen and face each other across a gap.", "check_against_measurements": {"summary": "Barriers for holes were compared with 18 photoemission values from three groups, mostly of simple oxides on GaN. A change of insulator within one group's values was 0.63 eV off, against 1.03 eV for predicting no change, but among the metal oxides alone it was hardly better than predicting no change. Barriers for electrons failed the same check (1.6 eV off, no better than no change), and oxynitrides, the interface's own dipole and the other properties are unchecked.", "properties": {"barrier for holes": {"bar": "missed, with an error in a change of 0.63 eV, where 0.5 was allowed and predicting no change gives 1.03", "least_change_taken_as_resolved": "0.65 eV"}}, "failed": {"barrier for electrons": "an error in a change of 1.63 eV, against a bar of 0.50 and 1.60 for predicting no change"}}, "known_limit": "Against 12 measured cases on GaN and SiC, ten of this method's conduction edges were within about 0.8 eV, as often high as low. MgO's was about 3 eV too low, and that of an oxide of Al and Ti 1.5 eV too high. So a change in the barrier for electrons between insulators was no better than predicting none.", "caveats": ["By our own rule, a cell is partly crystallised if its cations' strongest Bragg peak is over half a perfect crystal's. Glassy ones have 0.15 to 0.4 of it, and some lie between.", "The hybrid's gaps of these glasses can miss those of real films by about 2 eV either way. Silica's is 9.9 eV against a measured 8.9 (Afanas'ev and Stesmans, 2000), and MgO's barriers on GaN are 2.3 eV for holes and 0.1 for electrons, against a measured 1.2 and 2.8 (Supardan and colleagues, 2019)."], "against_photoemission": "This very pair wasn't compared. In the check's SiO₂ on GaN, the barrier for holes is within 0.1 eV of the median of 2 series of measurements (whose values span 1.2 eV). Nitrogen moves the valence edge, and this design may miss by another amount.", "quench_ps": 13.8, "partly_crystallised": false, "strongest_bragg_peak_of_the_cations": 0.299, "barriers_ev": {"electrons": 3.105, "holes": 0.316}, "r2scan_gap_at_one_k_point_ev": 1.023, "largest_force_left_ev_angstrom": 0.136, "structure_from_learned_potential": {"lattice_angstrom": [[9.567, 5.524, 0.0], [-9.567, 5.524, 0.0], [0.0, 0.0, 46.558]], "sites_fractional": [["Ga", 0.9966, 0.4979, 0.6022], ["Ga", 0.1669, 0.8294, 0.5981], ["Ga", 0.9999, 0.9965, 0.6007], ["Ga", 0.1553, 0.3235, 0.6042], ["Ga", 0.3369, 0.6617, 0.6006], ["Ga", 0.3303, 0.1605, 0.6031], ["Ga", 0.496, 0.4964, 0.6039], ["Ga", 0.6663, 0.8324, 0.604], ["Ga", 0.4996, 0.9986, 0.6039], ["Ga", 0.6628, 0.3298, 0.6036], ["Ga", 0.8341, 0.6696, 0.6032], ["Ga", 0.8291, 0.1671, 0.6008], ["N", 0.167, 0.6613, 0.5885], ["N", 0.3348, 0.9994, 0.5879], ["N", 0.1666, 0.1642, 0.5893], ["N", 0.3262, 0.4883, 0.5897], ["N", 0.5023, 0.8338, 0.5885], ["N", 0.4948, 0.329, 0.5899], ["N", 0.6635, 0.6647, 0.5895], ["N", 0.8338, 0.9995, 0.5892], ["N", 0.6625, 0.1659, 0.5885], ["N", 0.8291, 0.4989, 0.5897], ["N", 0.9987, 0.8297, 0.5874], ["N", 0.9973, 0.3327, 0.5883], ["Ga", 0.1666, 0.6651, 0.5463], ["Ga", 0.3349, 0.0011, 0.5464], ["Ga", 0.1674, 0.167, 0.547], ["Ga", 0.3325, 0.4975, 0.5472], ["Ga", 0.5012, 0.8343, 0.5469], ["Ga", 0.4993, 0.3328, 0.5475], ["Ga", 0.6661, 0.6666, 0.5474], ["Ga", 0.8329, 0.9994, 0.5469], ["Ga", 0.6656, 0.1667, 0.5468], ["Ga", 0.8323, 0.4998, 0.5473], ["Ga", 0.9989, 0.8323, 0.5459], ["Ga", 0.0003, 0.3335, 0.5467], ["N", 0.0, 0.5, 0.5331], ["N", 0.1667, 0.8333, 0.5331], ["N", 0.0, 0.0, 0.5331], ["N", 0.1667, 0.3333, 0.5331], ["N", 0.3333, 0.6667, 0.5331], ["N", 0.3333, 0.1667, 0.5331], ["N", 0.5, 0.5, 0.5331], ["N", 0.6667, 0.8333, 0.5331], ["N", 0.5, 0.0, 0.5331], ["N", 0.6667, 0.3333, 0.5331], ["N", 0.8333, 0.6667, 0.5331], ["N", 0.8333, 0.1667, 0.5331], ["Ga", 0.0, 0.5, 0.4911], ["Ga", 0.1667, 0.8333, 0.4911], ["Ga", 0.0, 0.0, 0.4911], ["Ga", 0.1667, 0.3333, 0.4911], ["Ga", 0.3333, 0.6667, 0.4911], ["Ga", 0.3333, 0.1667, 0.4911], ["Ga", 0.5, 0.5, 0.4911], ["Ga", 0.6667, 0.8333, 0.4911], ["Ga", 0.5, 0.0, 0.4911], ["Ga", 0.6667, 0.3333, 0.4911], ["Ga", 0.8333, 0.6667, 0.4911], ["Ga", 0.8333, 0.1667, 0.4911], ["N", 0.1667, 0.6667, 0.4773], ["N", 0.3333, 1.0, 0.4773], ["N", 0.1667, 0.1667, 0.4773], ["N", 0.3333, 0.5, 0.4773], ["N", 0.5, 0.8333, 0.4773], ["N", 0.5, 0.3333, 0.4773], ["N", 0.6667, 0.6667, 0.4773], ["N", 0.8333, 1.0, 0.4773], ["N", 0.6667, 0.1667, 0.4773], ["N", 0.8333, 0.5, 0.4773], ["N", 0.0, 0.8333, 0.4773], ["N", 1.0, 0.3333, 0.4773], ["Ga", 0.1667, 0.6667, 0.4353], ["Ga", 0.3333, 1.0, 0.4353], ["Ga", 0.1667, 0.1667, 0.4353], ["Ga", 0.3333, 0.5, 0.4353], ["Ga", 0.5, 0.8333, 0.4353], ["Ga", 0.5, 0.3333, 0.4353], ["Ga", 0.6667, 0.6667, 0.4353], ["Ga", 0.8333, 1.0, 0.4353], ["Ga", 0.6667, 0.1667, 0.4353], ["Ga", 0.8333, 0.5, 0.4353], ["Ga", 0.0, 0.8333, 0.4353], ["Ga", 1.0, 0.3333, 0.4353], ["N", 0.0, 0.5, 0.4215], ["N", 0.1667, 0.8333, 0.4215], ["N", 0.0, 0.0, 0.4215], ["N", 0.1667, 0.3333, 0.4215], ["N", 0.3333, 0.6667, 0.4215], ["N", 0.3333, 0.1667, 0.4215], ["N", 0.5, 0.5, 0.4215], ["N", 0.6667, 0.8333, 0.4215], ["N", 0.5, 0.0, 0.4215], ["N", 0.6667, 0.3333, 0.4215], ["N", 0.8333, 0.6667, 0.4215], ["N", 0.8333, 0.1667, 0.4215], ["Ga", 0.0, 0.5, 0.3795], ["Ga", 0.1667, 0.8333, 0.3795], ["Ga", 0.0, 0.0, 0.3795], ["Ga", 0.1667, 0.3333, 0.3795], ["Ga", 0.3333, 0.6667, 0.3795], ["Ga", 0.3333, 0.1667, 0.3795], ["Ga", 0.5, 0.5, 0.3795], ["Ga", 0.6667, 0.8333, 0.3795], ["Ga", 0.5, 0.0, 0.3795], ["Ga", 0.6667, 0.3333, 0.3795], ["Ga", 0.8333, 0.6667, 0.3795], ["Ga", 0.8333, 0.1667, 0.3795], ["N", 0.1667, 0.6667, 0.3658], ["N", 0.3333, 1.0, 0.3658], ["N", 0.1667, 0.1667, 0.3658], ["N", 0.3333, 0.5, 0.3658], ["N", 0.5, 0.8333, 0.3658], ["N", 0.5, 0.3333, 0.3658], ["N", 0.6667, 0.6667, 0.3658], ["N", 0.8333, 1.0, 0.3658], ["N", 0.6667, 0.1667, 0.3658], ["N", 0.8333, 0.5, 0.3658], ["N", 0.0, 0.8333, 0.3658], ["N", 1.0, 0.3333, 0.3658], ["H", 0.3333, 1.0, 0.3438], ["H", 0.1667, 0.1667, 0.3438], ["H", 0.3333, 0.5, 0.3438], ["H", 0.5, 0.8333, 0.3438], ["H", 0.6667, 0.6667, 0.3438], ["H", 0.6667, 0.1667, 0.3438], ["H", 0.8333, 0.5, 0.3438], ["H", 0.0, 0.8333, 0.3438], ["H", 1.0, 0.3333, 0.3438], ["Ga", 0.011, 0.5055, 0.9976], ["Ga", 0.1607, 0.8273, 0.9983], ["Ga", 0.0057, 0.0071, 0.9995], ["Ga", 0.1733, 0.3351, 0.0002], ["Ga", 0.3397, 0.6692, 0.0012], ["Ga", 0.3373, 0.1625, 0.001], ["Ga", 0.5026, 0.4989, 0.9986], ["Ga", 0.6686, 0.8333, 0.001], ["Ga", 0.5018, 0.0017, 0.0008], ["Ga", 0.6817, 0.3387, 0.9969], ["Ga", 0.837, 0.6704, 0.0073], ["Ga", 0.835, 0.169, 0.0068], ["N", 0.1732, 0.6704, 0.0141], ["N", 0.3296, 0.9924, 0.014], ["N", 0.1728, 0.1692, 0.0141], ["N", 0.3374, 0.4989, 0.0142], ["N", 0.5055, 0.8381, 0.0145], ["N", 0.5096, 0.3338, 0.0113], ["N", 0.6668, 0.6639, 0.0148], ["N", 0.8367, 0.0018, 0.0134], ["N", 0.6707, 0.1717, 0.0146], ["N", 0.844, 0.5057, 0.0135], ["N", 0.0008, 0.8404, 0.0145], ["N", 0.0043, 0.3354, 0.0131], ["Ga", 0.1678, 0.6678, 0.0556], ["Ga", 0.3322, 0.9982, 0.0557], ["Ga", 0.1678, 0.1673, 0.0559], ["Ga", 0.3341, 0.4999, 0.0559], ["Ga", 0.5001, 0.834, 0.0561], ["Ga", 0.5018, 0.3339, 0.0547], ["Ga", 0.6649, 0.6656, 0.0568], ["Ga", 0.8339, 0.9987, 0.0565], ["Ga", 0.6655, 0.1674, 0.0566], ["Ga", 0.8346, 0.4987, 0.056], ["Ga", 0.0023, 0.8359, 0.0566], ["Ga", 0.0026, 0.3358, 0.0561], ["N", 0.0, 0.5, 0.0695], ["N", 0.1667, 0.8333, 0.0695], ["N", 0.0, 0.0, 0.0695], ["N", 0.1667, 0.3333, 0.0695], ["N", 0.3333, 0.6667, 0.0695], ["N", 0.3333, 0.1667, 0.0695], ["N", 0.5, 0.5, 0.0695], ["N", 0.6667, 0.8333, 0.0695], ["N", 0.5, 0.0, 0.0695], ["N", 0.6667, 0.3333, 0.0695], ["N", 0.8333, 0.6667, 0.0695], ["N", 0.8333, 0.1667, 0.0695], ["Ga", 0.0, 0.5, 0.1116], ["Ga", 0.1667, 0.8333, 0.1116], ["Ga", 0.0, 0.0, 0.1116], ["Ga", 0.1667, 0.3333, 0.1116], ["Ga", 0.3333, 0.6667, 0.1116], ["Ga", 0.3333, 0.1667, 0.1116], ["Ga", 0.5, 0.5, 0.1116], ["Ga", 0.6667, 0.8333, 0.1116], ["Ga", 0.5, 0.0, 0.1116], ["Ga", 0.6667, 0.3333, 0.1116], ["Ga", 0.8333, 0.6667, 0.1116], ["Ga", 0.8333, 0.1667, 0.1116], ["N", 0.1667, 0.6667, 0.1253], ["N", 0.3333, 1.0, 0.1253], ["N", 0.1667, 0.1667, 0.1253], ["N", 0.3333, 0.5, 0.1253], ["N", 0.5, 0.8333, 0.1253], ["N", 0.5, 0.3333, 0.1253], ["N", 0.6667, 0.6667, 0.1253], ["N", 0.8333, 1.0, 0.1253], ["N", 0.6667, 0.1667, 0.1253], ["N", 0.8333, 0.5, 0.1253], ["N", 0.0, 0.8333, 0.1253], ["N", 1.0, 0.3333, 0.1253], ["Ga", 0.1667, 0.6667, 0.1674], ["Ga", 0.3333, 1.0, 0.1674], ["Ga", 0.1667, 0.1667, 0.1674], ["Ga", 0.3333, 0.5, 0.1674], ["Ga", 0.5, 0.8333, 0.1674], ["Ga", 0.5, 0.3333, 0.1674], ["Ga", 0.6667, 0.6667, 0.1674], ["Ga", 0.8333, 1.0, 0.1674], ["Ga", 0.6667, 0.1667, 0.1674], ["Ga", 0.8333, 0.5, 0.1674], ["Ga", 0.0, 0.8333, 0.1674], ["Ga", 1.0, 0.3333, 0.1674], ["N", 0.0, 0.5, 0.1811], ["N", 0.1667, 0.8333, 0.1811], ["N", 0.0, 0.0, 0.1811], ["N", 0.1667, 0.3333, 0.1811], ["N", 0.3333, 0.6667, 0.1811], ["N", 0.3333, 0.1667, 0.1811], ["N", 0.5, 0.5, 0.1811], ["N", 0.6667, 0.8333, 0.1811], ["N", 0.5, 0.0, 0.1811], ["N", 0.6667, 0.3333, 0.1811], ["N", 0.8333, 0.6667, 0.1811], ["N", 0.8333, 0.1667, 0.1811], ["Ga", 0.0, 0.5, 0.2231], ["Ga", 0.1667, 0.8333, 0.2231], ["Ga", 0.0, 0.0, 0.2231], ["Ga", 0.1667, 0.3333, 0.2231], ["Ga", 0.3333, 0.6667, 0.2231], ["Ga", 0.3333, 0.1667, 0.2231], ["Ga", 0.5, 0.5, 0.2231], ["Ga", 0.6667, 0.8333, 0.2231], ["Ga", 0.5, 0.0, 0.2231], ["Ga", 0.6667, 0.3333, 0.2231], ["Ga", 0.8333, 0.6667, 0.2231], ["Ga", 0.8333, 0.1667, 0.2231], ["N", 0.1667, 0.6667, 0.2369], ["N", 0.3333, 1.0, 0.2369], ["N", 0.1667, 0.1667, 0.2369], ["N", 0.3333, 0.5, 0.2369], ["N", 0.5, 0.8333, 0.2369], ["N", 0.5, 0.3333, 0.2369], ["N", 0.6667, 0.6667, 0.2369], ["N", 0.8333, 1.0, 0.2369], ["N", 0.6667, 0.1667, 0.2369], ["N", 0.8333, 0.5, 0.2369], ["N", 0.0, 0.8333, 0.2369], ["N", 1.0, 0.3333, 0.2369], ["H", 0.3333, 1.0, 0.2588], ["H", 0.1667, 0.1667, 0.2588], ["H", 0.3333, 0.5, 0.2588], ["H", 0.5, 0.8333, 0.2588], ["H", 0.6667, 0.6667, 0.2588], ["H", 0.6667, 0.1667, 0.2588], ["H", 0.8333, 0.5, 0.2588], ["H", 0.0, 0.8333, 0.2588], ["H", 1.0, 0.3333, 0.2588], ["O", 0.308, 0.8445, 0.8691], ["O", 0.4171, 0.0377, 0.7697], ["Sc", 0.022, 0.6254, 0.9293], ["O", 0.2851, 0.1493, 0.7999], ["Si", 0.9991, 0.2482, 0.8355], ["N", 0.5468, 0.2631, 0.9287], ["O", 0.5733, 0.0408, 0.8559], ["Sc", 0.6735, 0.4115, 0.7842], ["O", 0.8741, 0.4757, 0.7961], ["O", 0.6616, 0.4577, 0.7022], ["Si", 0.0157, 0.0018, 0.7351], ["O", 0.3023, 0.1153, 0.6453], ["O", 0.9118, 0.8136, 0.8202], ["Si", 0.4509, 0.5607, 0.8911], ["Si", 0.601, 0.8669, 0.7541], ["Sc", 0.6901, 0.2266, 0.8415], ["O", 0.6496, 0.1443, 0.6929], ["O", 0.9548, 0.2523, 0.8691], ["O", 0.4093, 0.5937, 0.8601], ["Sc", 0.9884, 0.395, 0.7847], ["O", 0.0226, 0.9736, 0.6403], ["Sc", 0.091, 0.9958, 0.8049], ["O", 0.7796, 0.6427, 0.8632], ["O", 0.3602, 0.9859, 0.8227], ["O", 0.0255, 0.0416, 0.9601], ["O", 0.868, 0.6097, 0.7473], ["O", 0.2205, 0.3912, 0.7662], ["Si", 0.4742, 0.6789, 0.8305], ["O", 0.1551, 0.9842, 0.736], ["O", 0.8777, 0.0642, 0.6786], ["O", 0.7914, 0.5034, 0.9125], ["O", 0.0859, 0.7952, 0.9617], ["O", 0.6746, 0.2776, 0.7431], ["O", 0.5062, 0.5031, 0.6439], ["Sc", 0.1622, 0.3595, 0.7273], ["O", 0.2004, 0.596, 0.7843], ["O", 0.6145, 0.7361, 0.7442], ["O", 0.1277, 0.8302, 0.7933], ["O", 0.088, 0.8075, 0.9038], ["O", 0.968, 0.195, 0.9237], ["Si", 0.9535, 0.2106, 0.6603], ["O", 0.4561, 0.2027, 0.7115], ["Sc", 0.6826, 0.5203, 0.6614], ["Sc", 0.5066, 0.1645, 0.6676], ["O", 0.6339, 0.3301, 0.6433], ["O", 0.0638, 0.156, 0.7226], ["O", 0.3302, 0.1285, 0.9622], ["Sc", 0.3028, 0.8091, 0.7881], ["N", 0.4204, 0.7925, 0.8228], ["Si", 0.7585, 0.6973, 0.8321], ["N", 0.3357, 0.9859, 0.9197], ["Sc", 0.1501, 0.9653, 0.9342], ["O", 0.303, 0.4384, 0.9071], ["Sc", 0.6552, 0.9925, 0.6676], ["Sc", 0.9368, 0.6802, 0.7907], ["O", 0.7175, 0.5829, 0.8059], ["Sc", 0.4082, 0.3402, 0.9252], ["Si", 0.4267, 0.9156, 0.8446], ["Si", 0.9824, 0.585, 0.7286], ["O", 0.4331, 0.8235, 0.7513], ["O", 0.1774, 0.3274, 0.9601], ["Sc", 0.313, 0.6967, 0.7177], ["O", 0.8509, 0.2208, 0.8187], ["Sc", 0.8523, 0.0629, 0.7909], ["O", 0.3375, 0.9309, 0.702], ["Si", 0.0901, 0.1855, 0.9402], ["O", 0.8894, 0.8678, 0.7174], ["Sc", 0.8473, 0.856, 0.6699], ["Si", 0.5292, 0.678, 0.9476], ["Si", 0.5824, 0.3402, 0.7262], ["Si", 0.1791, 0.8846, 0.7141], ["Sc", 0.2293, 0.5348, 0.9325], ["N", 0.5384, 0.4696, 0.8923], ["O", 0.1805, 0.6243, 0.6808], ["O", 0.9732, 0.9908, 0.7697], ["Si", 0.158, 0.9671, 0.6521], ["O", 0.9251, 0.5389, 0.695], ["O", 0.9978, 0.4486, 0.7387], ["O", 0.6697, 0.6809, 0.6863], ["O", 0.4131, 0.5589, 0.8051], ["Si", 0.4473, 0.1022, 0.9425], ["O", 0.5292, 0.05, 0.9634], ["Sc", 0.7146, 0.655, 0.7271], ["O", 0.4747, 0.8026, 0.6882], ["O", 0.6667, 0.8011, 0.9632], ["O", 0.6902, 0.853, 0.6438], ["N", 0.1383, 0.7314, 0.7299], ["O", 0.9802, 0.4913, 0.6413], ["O", 0.9974, 0.1038, 0.8255], ["O", 0.836, 0.6884, 0.6429], ["O", 0.3655, 0.668, 0.6394], ["O", 0.8974, 0.2116, 0.7622], ["O", 0.7808, 0.2571, 0.9101], ["O", 0.7751, 0.3728, 0.9619], ["Si", 0.2537, 0.8403, 0.9009], ["O", 0.8181, 0.1771, 0.6404], ["Sc", 0.3333, 0.8095, 0.659], ["O", 0.1785, 0.842, 0.6383], ["Si", 0.2514, 0.4836, 0.7955], ["N", 0.5115, 0.6964, 0.9134], ["O", 0.6632, 0.9189, 0.7855], ["O", 0.5661, 0.4329, 0.7515], ["O", 0.6989, 0.3765, 0.8634], ["O", 0.0962, 0.27, 0.6423], ["Si", 0.9393, 0.2939, 0.902], ["Sc", 0.8154, 0.2221, 0.7248], ["Sc", 0.4658, 0.6234, 0.6717], ["O", 0.6703, 0.0087, 0.7336], ["O", 0.6438, 0.7461, 0.8335], ["O", 0.3833, 0.6615, 0.9635], ["O", 0.1948, 0.1648, 0.9193], ["O", 0.107, 0.9071, 0.6844], ["N", 0.4979, 0.9989, 0.6444], ["N", 0.121, 0.3883, 0.8188], ["Sc", 0.5018, 0.0491, 0.7305], ["O", 0.9847, 0.3378, 0.6853], ["O", 0.0745, 0.5325, 0.9612], ["Si", 0.6963, 0.4982, 0.8819], ["O", 0.2307, 0.7027, 0.9179], ["Si", 0.0233, 0.5037, 0.6739], ["Si", 0.7198, 0.3425, 0.9283], ["Si", 0.406, 0.1111, 0.7991], ["O", 0.0393, 0.4569, 0.9083], ["O", 0.564, 0.2374, 0.8081], ["O", 0.5091, 0.518, 0.9585], ["O", 0.3252, 0.5218, 0.7069]]}, "structure_after_r2scan": {"lattice_angstrom": [[9.567, 5.524, 0.0], [-9.567, 5.524, 0.0], [0.0, 0.0, 46.558]], "sites_fractional": [["Ga", 0.9965, 0.4991, 0.6022], ["Ga", 0.1668, 0.8311, 0.5983], ["Ga", 0.9996, 0.9982, 0.6007], ["Ga", 0.1549, 0.3246, 0.6043], ["Ga", 0.337, 0.6633, 0.6009], ["Ga", 0.3302, 0.162, 0.6032], ["Ga", 0.4968, 0.4982, 0.6041], ["Ga", 0.6662, 0.8343, 0.6044], ["Ga", 0.4998, 0.0004, 0.6042], ["Ga", 0.6633, 0.3319, 0.6038], ["Ga", 0.8341, 0.6712, 0.6033], ["Ga", 0.8291, 0.1685, 0.6011], ["N", 0.167, 0.6631, 0.5886], ["N", 0.3344, 0.0008, 0.5879], ["N", 0.1667, 0.1659, 0.5892], ["N", 0.3264, 0.4899, 0.5899], ["N", 0.5024, 0.8351, 0.5886], ["N", 0.4949, 0.3304, 0.5899], ["N", 0.6637, 0.6666, 0.5895], ["N", 0.8339, 0.0012, 0.5892], ["N", 0.6629, 0.1677, 0.5885], ["N", 0.8294, 0.5007, 0.5896], ["N", 0.9989, 0.8315, 0.5873], ["N", 0.9974, 0.334, 0.5883], ["Ga", 0.1667, 0.6654, 0.5465], ["Ga", 0.335, 0.0014, 0.5466], ["Ga", 0.1675, 0.1673, 0.5471], ["Ga", 0.3324, 0.4977, 0.5475], ["Ga", 0.5014, 0.8347, 0.5471], ["Ga", 0.4993, 0.333, 0.5476], ["Ga", 0.6661, 0.667, 0.5476], ["Ga", 0.8327, 0.9996, 0.5471], ["Ga", 0.6655, 0.1669, 0.547], ["Ga", 0.8322, 0.5, 0.5475], ["Ga", 0.9989, 0.8325, 0.546], ["Ga", 0.0002, 0.3336, 0.5468], ["N", 0.0, 0.5, 0.5331], ["N", 0.1667, 0.8333, 0.5331], ["N", 0.0, 0.0, 0.5331], ["N", 0.1667, 0.3333, 0.5331], ["N", 0.3333, 0.6667, 0.5331], ["N", 0.3333, 0.1667, 0.5331], ["N", 0.5, 0.5, 0.5331], ["N", 0.6667, 0.8333, 0.5331], ["N", 0.5, 0.0, 0.5331], ["N", 0.6667, 0.3333, 0.5331], ["N", 0.8333, 0.6667, 0.5331], ["N", 0.8333, 0.1667, 0.5331], ["Ga", 0.0, 0.5, 0.4911], ["Ga", 0.1667, 0.8333, 0.4911], ["Ga", 0.0, 0.0, 0.4911], ["Ga", 0.1667, 0.3333, 0.4911], ["Ga", 0.3333, 0.6667, 0.4911], ["Ga", 0.3333, 0.1667, 0.4911], ["Ga", 0.5, 0.5, 0.4911], ["Ga", 0.6667, 0.8333, 0.4911], ["Ga", 0.5, 0.0, 0.4911], ["Ga", 0.6667, 0.3333, 0.4911], ["Ga", 0.8333, 0.6667, 0.4911], ["Ga", 0.8333, 0.1667, 0.4911], ["N", 0.1667, 0.6667, 0.4773], ["N", 0.3333, 1.0, 0.4773], ["N", 0.1667, 0.1667, 0.4773], ["N", 0.3333, 0.5, 0.4773], ["N", 0.5, 0.8333, 0.4773], ["N", 0.5, 0.3333, 0.4773], ["N", 0.6667, 0.6667, 0.4773], ["N", 0.8333, 1.0, 0.4773], ["N", 0.6667, 0.1667, 0.4773], ["N", 0.8333, 0.5, 0.4773], ["N", 0.0, 0.8333, 0.4773], ["N", 1.0, 0.3333, 0.4773], ["Ga", 0.1667, 0.6667, 0.4353], ["Ga", 0.3333, 1.0, 0.4353], ["Ga", 0.1667, 0.1667, 0.4353], ["Ga", 0.3333, 0.5, 0.4353], ["Ga", 0.5, 0.8333, 0.4353], ["Ga", 0.5, 0.3333, 0.4353], ["Ga", 0.6667, 0.6667, 0.4353], ["Ga", 0.8333, 1.0, 0.4353], ["Ga", 0.6667, 0.1667, 0.4353], ["Ga", 0.8333, 0.5, 0.4353], ["Ga", 0.0, 0.8333, 0.4353], ["Ga", 1.0, 0.3333, 0.4353], ["N", 0.0, 0.5, 0.4215], ["N", 0.1667, 0.8333, 0.4215], ["N", 0.0, 0.0, 0.4215], ["N", 0.1667, 0.3333, 0.4215], ["N", 0.3333, 0.6667, 0.4215], ["N", 0.3333, 0.1667, 0.4215], ["N", 0.5, 0.5, 0.4215], ["N", 0.6667, 0.8333, 0.4215], ["N", 0.5, 0.0, 0.4215], ["N", 0.6667, 0.3333, 0.4215], ["N", 0.8333, 0.6667, 0.4215], ["N", 0.8333, 0.1667, 0.4215], ["Ga", 0.0, 0.5, 0.3795], ["Ga", 0.1667, 0.8333, 0.3795], ["Ga", 0.0, 0.0, 0.3795], ["Ga", 0.1667, 0.3333, 0.3795], ["Ga", 0.3333, 0.6667, 0.3795], ["Ga", 0.3333, 0.1667, 0.3795], ["Ga", 0.5, 0.5, 0.3795], ["Ga", 0.6667, 0.8333, 0.3795], ["Ga", 0.5, 0.0, 0.3795], ["Ga", 0.6667, 0.3333, 0.3795], ["Ga", 0.8333, 0.6667, 0.3795], ["Ga", 0.8333, 0.1667, 0.3795], ["N", 0.1667, 0.6667, 0.3658], ["N", 0.3333, 1.0, 0.3658], ["N", 0.1667, 0.1667, 0.3658], ["N", 0.3333, 0.5, 0.3658], ["N", 0.5, 0.8333, 0.3658], ["N", 0.5, 0.3333, 0.3658], ["N", 0.6667, 0.6667, 0.3658], ["N", 0.8333, 1.0, 0.3658], ["N", 0.6667, 0.1667, 0.3658], ["N", 0.8333, 0.5, 0.3658], ["N", 0.0, 0.8333, 0.3658], ["N", 1.0, 0.3333, 0.3658], ["H", 0.3333, 1.0, 0.3438], ["H", 0.1667, 0.1667, 0.3438], ["H", 0.3333, 0.5, 0.3438], ["H", 0.5, 0.8333, 0.3438], ["H", 0.6667, 0.6667, 0.3438], ["H", 0.6667, 0.1667, 0.3438], ["H", 0.8333, 0.5, 0.3438], ["H", 0.0, 0.8333, 0.3438], ["H", 1.0, 0.3333, 0.3438], ["Ga", 0.0099, 0.5048, 0.997], ["Ga", 0.1578, 0.8265, 0.9981], ["Ga", 0.0037, 0.0073, 0.9995], ["Ga", 0.1724, 0.335, 0.9994], ["Ga", 0.3368, 0.6679, 0.0013], ["Ga", 0.3347, 0.1612, 0.0004], ["Ga", 0.5008, 0.4983, 0.9981], ["Ga", 0.6659, 0.8316, 0.9997], ["Ga", 0.499, 0.0003, 0.0002], ["Ga", 0.6794, 0.3386, 0.9967], ["Ga", 0.8382, 0.671, 0.0058], ["Ga", 0.8332, 0.1686, 0.0059], ["N", 0.171, 0.6698, 0.0141], ["N", 0.3279, 0.9919, 0.014], ["N", 0.1713, 0.1691, 0.014], ["N", 0.3359, 0.4979, 0.0143], ["N", 0.5044, 0.8376, 0.0143], ["N", 0.5072, 0.333, 0.0112], ["N", 0.6669, 0.6638, 0.0142], ["N", 0.8335, 0.0005, 0.0131], ["N", 0.6685, 0.1708, 0.0142], ["N", 0.8429, 0.5053, 0.0133], ["N", 0.9998, 0.8414, 0.0147], ["N", 0.0033, 0.3344, 0.0129], ["Ga", 0.1675, 0.6679, 0.0553], ["Ga", 0.3319, 0.9979, 0.0554], ["Ga", 0.1678, 0.1675, 0.0556], ["Ga", 0.3337, 0.4995, 0.0556], ["Ga", 0.5002, 0.8341, 0.0557], ["Ga", 0.5014, 0.3337, 0.0544], ["Ga", 0.6652, 0.6656, 0.0561], ["Ga", 0.8333, 0.9986, 0.056], ["Ga", 0.6652, 0.1672, 0.0562], ["Ga", 0.8348, 0.4993, 0.0556], ["Ga", 0.0018, 0.8357, 0.0564], ["Ga", 0.0024, 0.3356, 0.0557], ["N", 0.0, 0.5, 0.0695], ["N", 0.1667, 0.8333, 0.0695], ["N", 0.0, 0.0, 0.0695], ["N", 0.1667, 0.3333, 0.0695], ["N", 0.3333, 0.6667, 0.0695], ["N", 0.3333, 0.1667, 0.0695], ["N", 0.5, 0.5, 0.0695], ["N", 0.6667, 0.8333, 0.0695], ["N", 0.5, 0.0, 0.0695], ["N", 0.6667, 0.3333, 0.0695], ["N", 0.8333, 0.6667, 0.0695], ["N", 0.8333, 0.1667, 0.0695], ["Ga", 0.0, 0.5, 0.1116], ["Ga", 0.1667, 0.8333, 0.1116], ["Ga", 0.0, 0.0, 0.1116], ["Ga", 0.1667, 0.3333, 0.1116], ["Ga", 0.3333, 0.6667, 0.1116], ["Ga", 0.3333, 0.1667, 0.1116], ["Ga", 0.5, 0.5, 0.1116], ["Ga", 0.6667, 0.8333, 0.1116], ["Ga", 0.5, 0.0, 0.1116], ["Ga", 0.6667, 0.3333, 0.1116], ["Ga", 0.8333, 0.6667, 0.1116], ["Ga", 0.8333, 0.1667, 0.1116], ["N", 0.1667, 0.6667, 0.1253], ["N", 0.3333, 1.0, 0.1253], ["N", 0.1667, 0.1667, 0.1253], ["N", 0.3333, 0.5, 0.1253], ["N", 0.5, 0.8333, 0.1253], ["N", 0.5, 0.3333, 0.1253], ["N", 0.6667, 0.6667, 0.1253], ["N", 0.8333, 1.0, 0.1253], ["N", 0.6667, 0.1667, 0.1253], ["N", 0.8333, 0.5, 0.1253], ["N", 0.0, 0.8333, 0.1253], ["N", 1.0, 0.3333, 0.1253], ["Ga", 0.1667, 0.6667, 0.1674], ["Ga", 0.3333, 1.0, 0.1674], ["Ga", 0.1667, 0.1667, 0.1674], ["Ga", 0.3333, 0.5, 0.1674], ["Ga", 0.5, 0.8333, 0.1674], ["Ga", 0.5, 0.3333, 0.1674], ["Ga", 0.6667, 0.6667, 0.1674], ["Ga", 0.8333, 1.0, 0.1674], ["Ga", 0.6667, 0.1667, 0.1674], ["Ga", 0.8333, 0.5, 0.1674], ["Ga", 0.0, 0.8333, 0.1674], ["Ga", 1.0, 0.3333, 0.1674], ["N", 0.0, 0.5, 0.1811], ["N", 0.1667, 0.8333, 0.1811], ["N", 0.0, 0.0, 0.1811], ["N", 0.1667, 0.3333, 0.1811], ["N", 0.3333, 0.6667, 0.1811], ["N", 0.3333, 0.1667, 0.1811], ["N", 0.5, 0.5, 0.1811], ["N", 0.6667, 0.8333, 0.1811], ["N", 0.5, 0.0, 0.1811], ["N", 0.6667, 0.3333, 0.1811], ["N", 0.8333, 0.6667, 0.1811], ["N", 0.8333, 0.1667, 0.1811], ["Ga", 0.0, 0.5, 0.2231], ["Ga", 0.1667, 0.8333, 0.2231], ["Ga", 0.0, 0.0, 0.2231], ["Ga", 0.1667, 0.3333, 0.2231], ["Ga", 0.3333, 0.6667, 0.2231], ["Ga", 0.3333, 0.1667, 0.2231], ["Ga", 0.5, 0.5, 0.2231], ["Ga", 0.6667, 0.8333, 0.2231], ["Ga", 0.5, 0.0, 0.2231], ["Ga", 0.6667, 0.3333, 0.2231], ["Ga", 0.8333, 0.6667, 0.2231], ["Ga", 0.8333, 0.1667, 0.2231], ["N", 0.1667, 0.6667, 0.2369], ["N", 0.3333, 1.0, 0.2369], ["N", 0.1667, 0.1667, 0.2369], ["N", 0.3333, 0.5, 0.2369], ["N", 0.5, 0.8333, 0.2369], ["N", 0.5, 0.3333, 0.2369], ["N", 0.6667, 0.6667, 0.2369], ["N", 0.8333, 1.0, 0.2369], ["N", 0.6667, 0.1667, 0.2369], ["N", 0.8333, 0.5, 0.2369], ["N", 0.0, 0.8333, 0.2369], ["N", 1.0, 0.3333, 0.2369], ["H", 0.3333, 1.0, 0.2588], ["H", 0.1667, 0.1667, 0.2588], ["H", 0.3333, 0.5, 0.2588], ["H", 0.5, 0.8333, 0.2588], ["H", 0.6667, 0.6667, 0.2588], ["H", 0.6667, 0.1667, 0.2588], ["H", 0.8333, 0.5, 0.2588], ["H", 0.0, 0.8333, 0.2588], ["H", 1.0, 0.3333, 0.2588], ["O", 0.2965, 0.8394, 0.8689], ["O", 0.4101, 0.0385, 0.7703], ["Sc", 0.0145, 0.6182, 0.9291], ["O", 0.2798, 0.152, 0.7999], ["Si", 0.9936, 0.2503, 0.8351], ["N", 0.537, 0.2575, 0.9285], ["O", 0.5626, 0.041, 0.8562], ["Sc", 0.66, 0.4107, 0.7856], ["O", 0.8631, 0.4751, 0.7948], ["O", 0.6524, 0.4601, 0.703], ["Si", 0.0151, 0.0029, 0.7353], ["O", 0.3015, 0.1176, 0.6451], ["O", 0.9056, 0.8157, 0.8208], ["Si", 0.4375, 0.5502, 0.8899], ["Si", 0.5934, 0.8696, 0.7533], ["Sc", 0.6874, 0.225, 0.8421], ["O", 0.6488, 0.152, 0.6925], ["O", 0.9431, 0.2513, 0.8685], ["O", 0.4057, 0.5909, 0.8587], ["Sc", 0.9786, 0.3942, 0.784], ["O", 0.0222, 0.9767, 0.6401], ["Sc", 0.0864, 0.9977, 0.8056], ["O", 0.7669, 0.6436, 0.8637], ["O", 0.3479, 0.9848, 0.8233], ["O", 0.0156, 0.0402, 0.9601], ["O", 0.8617, 0.6166, 0.7467], ["O", 0.2092, 0.3955, 0.7656], ["Si", 0.4682, 0.6815, 0.8296], ["O", 0.1531, 0.9829, 0.7363], ["O", 0.8769, 0.0677, 0.6787], ["O", 0.7806, 0.5002, 0.9123], ["O", 0.0737, 0.7886, 0.9623], ["O", 0.6645, 0.2782, 0.7435], ["O", 0.5096, 0.5086, 0.6438], ["Sc", 0.166, 0.3581, 0.7263], ["O", 0.1896, 0.5983, 0.7838], ["O", 0.6047, 0.7389, 0.7424], ["O", 0.1186, 0.8316, 0.7927], ["O", 0.0763, 0.8017, 0.9037], ["O", 0.963, 0.1969, 0.9235], ["Si", 0.9519, 0.2141, 0.6606], ["O", 0.45, 0.2042, 0.7113], ["Sc", 0.6856, 0.5251, 0.6621], ["Sc", 0.5071, 0.1705, 0.6677], ["O", 0.6342, 0.3353, 0.6432], ["O", 0.0679, 0.156, 0.7219], ["O", 0.3202, 0.1224, 0.9619], ["Sc", 0.293, 0.8099, 0.7881], ["N", 0.4138, 0.7952, 0.8225], ["Si", 0.7512, 0.7007, 0.8324], ["N", 0.3225, 0.9836, 0.919], ["Sc", 0.1358, 0.9581, 0.934], ["O", 0.2872, 0.4241, 0.9043], ["Sc", 0.6518, 0.9944, 0.6691], ["Sc", 0.9278, 0.6805, 0.791], ["O", 0.7108, 0.5862, 0.8064], ["Sc", 0.3961, 0.3315, 0.9237], ["Si", 0.4167, 0.915, 0.8447], ["Si", 0.9726, 0.5867, 0.7282], ["O", 0.4257, 0.8263, 0.7513], ["O", 0.1772, 0.3243, 0.9595], ["Sc", 0.3081, 0.6982, 0.7179], ["O", 0.8458, 0.2216, 0.8177], ["Sc", 0.8478, 0.0636, 0.7904], ["O", 0.3336, 0.9294, 0.7022], ["Si", 0.083, 0.1832, 0.9398], ["O", 0.8879, 0.8709, 0.7175], ["Sc", 0.8477, 0.8615, 0.67], ["Si", 0.5182, 0.6725, 0.9473], ["Si", 0.5727, 0.3418, 0.7269], ["Si", 0.1752, 0.8838, 0.7141], ["Sc", 0.2336, 0.5385, 0.9303], ["N", 0.5275, 0.4623, 0.8916], ["O", 0.177, 0.6261, 0.6805], ["O", 0.9708, 0.9928, 0.7696], ["Si", 0.157, 0.9701, 0.6522], ["O", 0.9185, 0.5417, 0.6941], ["O", 0.9798, 0.4478, 0.7385], ["O", 0.6718, 0.6863, 0.6859], ["O", 0.406, 0.5643, 0.8037], ["Si", 0.4367, 0.0963, 0.9419], ["O", 0.5172, 0.0411, 0.9626], ["Sc", 0.7117, 0.6616, 0.7269], ["O", 0.4724, 0.8048, 0.688], ["O", 0.6585, 0.7976, 0.9618], ["O", 0.6891, 0.8583, 0.6438], ["N", 0.1315, 0.7292, 0.7293], ["O", 0.9784, 0.4936, 0.641], ["O", 0.9927, 0.1064, 0.8253], ["O", 0.8363, 0.6928, 0.6427], ["O", 0.3642, 0.671, 0.6396], ["O", 0.8916, 0.2099, 0.7612], ["O", 0.7743, 0.2571, 0.9099], ["O", 0.7673, 0.3714, 0.9614], ["Si", 0.2428, 0.8371, 0.9006], ["O", 0.8174, 0.1806, 0.6404], ["Sc", 0.3309, 0.8112, 0.6595], ["O", 0.1778, 0.8452, 0.6383], ["Si", 0.2426, 0.4881, 0.7952], ["N", 0.4793, 0.6777, 0.9138], ["O", 0.6589, 0.9208, 0.7845], ["O", 0.5528, 0.4291, 0.7526], ["O", 0.6976, 0.3802, 0.8624], ["O", 0.0942, 0.2719, 0.6423], ["Si", 0.9328, 0.2945, 0.9016], ["Sc", 0.809, 0.2305, 0.7251], ["Sc", 0.4669, 0.6277, 0.6719], ["O", 0.6603, 0.0103, 0.7325], ["O", 0.6383, 0.7516, 0.8327], ["O", 0.3756, 0.6583, 0.9639], ["O", 0.1823, 0.1559, 0.9188], ["O", 0.106, 0.911, 0.6844], ["N", 0.497, 0.002, 0.6446], ["N", 0.1137, 0.3918, 0.8185], ["Sc", 0.495, 0.0528, 0.7313], ["O", 0.983, 0.3419, 0.6851], ["O", 0.071, 0.5279, 0.9607], ["Si", 0.6871, 0.4959, 0.8816], ["O", 0.2221, 0.7028, 0.9183], ["Si", 0.0196, 0.5065, 0.6738], ["Si", 0.7099, 0.3398, 0.928], ["Si", 0.399, 0.1112, 0.7998], ["O", 0.0348, 0.4577, 0.9073], ["O", 0.5578, 0.2341, 0.809], ["O", 0.5025, 0.5148, 0.9582], ["O", 0.3241, 0.5259, 0.7063]]}, "definitions": "The barrier for holes is the channel's valence edge less the insulator's, and that for electrons is the insulator's conduction edge less the channel's. By our own rule, the glass's valence edge passes over one filled level for every 20 anions, which in oxides usually puts it 0.2 to 0.7 eV under the highest, and with nitrogen can put it further. Its conduction edge passes over up to as many empty levels that are spread over fewer than ten atoms.", "run_times": ["r²SCAN and HSE06 on the channel's crystal (4 atoms): 11 s on 16 vCPUs (Intel Xeon).", "melt, quench and vibrations of the glass with PET-MAD, 6 runs (112 atoms): 2,454 to 2,756 s each on 4 vCPUs (AMD EPYC).", "r²SCAN relaxation of the glass in the DFT code, 6 runs (112 atoms): 258 to 457 s each on 16 vCPUs (Intel Xeon).", "levels of the glass in the DFT code, once with HSE06 and twice with dielectric-dependent PBE0, 6 runs (112 atoms): 338 to 766 s each on 16 vCPUs (Intel Xeon).", "melt and quench of the insulator on the channel with PET-MAD, 10 runs (294 atoms): 1,019 to 3,264 s each on 16 vCPUs (AMD EPYC, Intel Xeon).", "r²SCAN relaxation of the stack in the DFT code, 10 runs (384 atoms): 346 to 936 s each on 16 vCPUs (Intel Xeon)."]}